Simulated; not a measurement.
{"formula": "EuCd", "space_group": "Pm-3m", "property": "altermagnetism and spin splitting", "method": {"name": "r²SCAN", "program": "dft", "known_error": "Its classing of a given order agreed with a second analysis for all 137 antiferromagnets in our tests, so it is as sure as the calculated order and structure."}, "notes": ["These values belong to the calculated collinear order, which may well not be the real one, and another order would have others.", "The remaining notes are on the crystal's structure and ground state.", "r²SCAN puts Eu's filled 4f levels too high, which narrows the gap of a compound of divalent Eu or closes it, and its volume can be 5% too small.", "r²SCAN can choose the wrong magnetic order in a metal."], "caution": "The crystal's structure or ground state is in some doubt; see the notes after the results.", "values": {"is_altermagnet": false, "largest_spin_moment_within_a_sphere_μB": 6.97}, "structure": {"cell": {"a": 3.907}, "sites": [["Eu", "1a", 0, 0, 0], ["Cd", "1b", 0.5, 0.5, 0.5]], "relaxed_in": "r²SCAN", "starting_structure": "a calculated one from the Materials Project"}, "ground_state": {"method": "r²SCAN", "program": "dft", "energy_above_hull_meV_per_atom": 0, "magnetic_order": "antiferromagnetic"}, "notes_on_the_results": {"notes": ["In the calculated order, spins are opposed in 2/3 of the Eu–Eu pairs at 3.91 Å and in 2/3 at 5.53 Å. The real crystal's pattern can be another.", "It isn't an altermagnet, since a translation takes one spin's atoms to the other's, which makes the two spins' bands the same at every k-point. None of the orders that were searched is one.", "The remaining notes are on the crystal's structure and ground state.", "In its magnetic order, a distortion strains the crystal by up to 1.5%, which is averaged out in the structure that is given."]}}